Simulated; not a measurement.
{"formula": "Ti3FeC", "space_group": "Cmcm", "property": "altermagnetism and spin splitting", "method": {"name": "r²SCAN", "program": "dft", "known_error": "Its classing of a given order agreed with a second analysis for all 137 antiferromagnets in our tests, so it is as sure as the calculated order and structure."}, "notes": ["The remaining notes are on the crystal's structure and ground state.", "r²SCAN puts the magnetic metals Cr, Fe and Co too low in energy beside many of their compounds, so one that has been made can seem unstable, most of all where that element is among its competing phases.", "A non-collinear magnetic order, of which none was calculated, may be lower.", "r²SCAN can give a metal moments that are too large, or that the real one lacks, and can choose the wrong order."], "caution": "The crystal's structure or ground state is in some doubt; see the notes after the results.", "values": {"is_altermagnet": false, "largest_spin_moment_within_a_sphere_μB": 2.18}, "structure": {"cell": {"a": 3.039, "b": 10.86, "c": 8.146}, "sites": [["Ti", "4c", 0, 0.0518, 0.25], ["Ti", "8f", 0, 0.3697, 0.0476], ["Fe", "4c", 0, 0.7415, 0.25], ["C", "4a", 0, 0, 0]], "relaxed_in": "r²SCAN", "starting_structure": "a guess, made by putting other elements into a known structure and scaling its cell"}, "ground_state": {"method": "r²SCAN", "program": "dft", "energy_above_hull_meV_per_atom": 142, "magnetic_order": "antiferromagnetic"}, "notes_on_the_results": {"notes": ["In the calculated order, spins are opposed in all of the Fe–Fe pairs at 3.04 Å and in half at 4.35 Å. The real crystal's pattern can be another.", "It isn't an altermagnet, since a translation takes one spin's atoms to the other's, which makes the two spins' bands the same at every k-point. None of the orders that were searched is one.", "The remaining notes are on the crystal's structure and ground state.", "In its magnetic order, a distortion strains the crystal by up to 0.5% and shifts atoms by up to 0.03 Å, which is averaged out in the structure that is given."]}}